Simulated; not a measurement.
{"formula": "RhCu3", "space_group": "C2/m", "property": "Bader charges", "method": {"name": "r²SCAN, with Bader's analysis of the density", "program": "our DFT code", "known_error": "In our tests on over 100 crystals, our DFT code's and VASP's mean charges of an element differed by 0.01 e in the median, and by about 0.3 e at most, in perchlorates, where our DFT code's match a calculation with all the electrons."}, "notes": ["A Bader charge is not an oxidation state: in a salt it's usually smaller, and in an alloy it also counts how the atoms share the space.", "Our own script averages the atoms' charges, and gives any maximum of the density on a bond between two like atoms of a non-metal or metalloid to those atoms.", "Electrons between the atoms, as in an electride, count as an atom's unless the density has a maximum there."], "caution": "The crystal's structure or ground state is in some doubt; see the notes after the results.", "structure": {"cell": {"a": 8.589, "b": 2.596, "c": 4.453, "beta": 101.24}, "sites": [["Rh", "2a", 0, 0, 0], ["Cu", "2d", 0, 0.5, 0.5], ["Cu", "4i", 0.2479, 0, 0.7449]], "relaxed_in": "r²SCAN", "starting_structure": "a calculated one from the Alexandria database"}, "values": {"mean_charges_e": {"Rh": -0.32, "Cu": 0.11}, "mean_basin_volumes_Å3": {"Rh": 15.2, "Cu": 11.2}}, "ground_state": {"method": "r²SCAN", "program": "our DFT code", "energy_above_hull_meV_per_atom": 37, "magnetic_order": "antiferromagnetic", "kind_of_order_is_decided_in_this_method": false}, "notes_on_the_results": {"notes": ["The remaining notes are on the crystal's structure and ground state.", "Another structure of this formula, one from Alexandria in space group Pnma, lies 28 meV per atom below the crystal.", "The magnetic order is undecided, since the lowest states are too close to rank with confidence. DFT often gives a metal weak moments that the real one lacks, so this one's may not be real.", "The ground state leaves out spin–orbit coupling, which is strong on Rh, and can change or remove the moments, and with them the order and any gap."]}, "run_times": {"this_property": ["Our DFT code, r²SCAN single point with Bader charges (8 atoms, 2,592 k-points, spin-polarised): 87 s on 16 vCPUs (Intel Xeon)."]}}